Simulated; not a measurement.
{"formula": "Cd(NH3)2Cl2", "space_group": "C2/m", "property": "electric field gradients and quadrupole couplings", "method": {"name": "r²SCAN+rVV10", "program": "our DFT code", "known_error": "In our tests on 74 crystals, 83 quadrupole couplings of various elements lay typically 10% from the measured ones, and within 25% four times in five, though small ones can be far off."}, "notes": ["The gradients are for atoms at rest. Vzz is the tensor's principal value of largest size. A coupling is the size of eQVzz/h, for the isotope's tabulated quadrupole moment Q (Stone, IAEA, INDC(NDS)-0833, 2021). A site's number counts its element's sites in the structure's order.", "Our tests had no ²H, and no ¹⁴N in a molecule. Where water or a CH₃, NH₃ or NH₄ group turns, a measured coupling is an average, and can be far smaller.", "The remaining notes are on the crystal's structure and ground state.", "The gap in r²SCAN+rVV10 is typically 20 to 30% too narrow, by our tests."], "values": {"sites": {"Cd": {"Vzz_1e21_V_per_m2": -17.7, "asymmetry": 0.11}, "N": {"Vzz_1e21_V_per_m2": -5.19, "asymmetry": 0.06, "isotope": "14N", "quadrupole_coupling_size_MHz": 2.56, "highest_NQR_line_MHz": 1.96}, "H1": {"Vzz_1e21_V_per_m2": 3.59, "asymmetry": 0.06, "isotope": "2H", "quadrupole_coupling_size_MHz": 0.248, "highest_NQR_line_MHz": 0.19}, "H2": {"Vzz_1e21_V_per_m2": 3.38, "asymmetry": 0.09, "isotope": "2H", "quadrupole_coupling_size_MHz": 0.233, "highest_NQR_line_MHz": 0.18}, "Cl": {"Vzz_1e21_V_per_m2": -5.19, "asymmetry": 0.3, "Vzz_axis": "at 58° to the line to its nearest atom, an H", "isotope": "35Cl", "quadrupole_coupling_size_MHz": 10.3, "highest_NQR_line_MHz": 5.2}}}, "structure": {"cell": {"a": 8.19, "b": 8.061, "c": 3.946, "beta": 90.28}, "sites": [["Cd", "2a", 0, 0, 0], ["N", "4i", 0.2751, 0, 0.0131], ["H", "4i", 0.3269, 0, 0.7796], ["H", "8j", 0.1801, 0.3987, 0.8623], ["Cl", "4h", 0, 0.2314, 0.5]], "relaxed_in": "r²SCAN+rVV10", "starting_structure": "a calculated one from the Alexandria database"}, "ground_state": {"method": "r²SCAN+rVV10", "program": "our DFT code", "energy_above_hull_meV_per_atom": 0, "magnetic_order": "none"}, "repeats": [{"of": "a calculation of field gradients", "report": ["Electric field gradients at Cl, by VASP in r²SCAN+rVV10, for the crystal at rest. Vzz is the tensor's principal value of largest size, in 10²¹ V/m², and η its asymmetry. C_Q is the size of eQVzz/h, for ³⁵Cl, which has spin 3/2 and Q = −81.7 mb. Every atom is held where it was in our DFT code's calculation of the field gradients.", "Cl: Vzz = −5.03 at 58° to its shortest bond (to H) and η = 0.30, so ³⁵Cl has C_Q = 9.93 MHz and its NQR line at 5.04 MHz.", "Vzz at other sites: Cd −15.2, N −5.20, H1 +3.56, H2 +3.36.", "In our tests in r²SCAN, gradients of over 10²¹ V/m² differed between the two codes by 2.5% in the median, and by 14% or more at one site in ten.", "The number of sites follows from the structure, which the repeat holds, so it isn't checked."]}], "notes_on_the_results": {"notes": ["By Löwdin's projections, Cl's p orbital along the axis of Vzz holds 1.95 electrons, and the two across it 1.89 each on average. These counts move charge from anions to cations, so they compare only between sites with like neighbours, and to about 0.03 electron. In our tests an imbalance of under 0.2 electron followed the gradient poorly."]}, "run_times": {"this_property": ["Our DFT code, r²SCAN+rVV10 single point with electric field gradients (11 atoms, 300 k-points): 18 s on 16 vCPUs (Intel Xeon).", "Our DFT code, r²SCAN+rVV10 single point (11 atoms, 300 k-points): 9 s on 16 vCPUs (Intel Xeon).", "Together these used 7.2 vCPU-minutes."]}}